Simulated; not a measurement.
{"material": "amorphous SiO₂/largely crystalline HfO₂ with an oxide layer of 50% Po and 50% Zr", "family": "dipole layers between amorphous silica and largely crystalline hafnia", "design": {"dopant": "Zr", "codopant": "Po", "share": 50}, "added_cations_1e14_per_cm2": {"Po": 3.63, "Zr": 3.63}, "method": "Learned potentials made this structure. NEP89 quenched the two films, and PET-MAD relaxed them, and then, with every mass set to 25 u, melted the middle of the stack at 5000 K, held it at 3200 K for 4.5 ps, cooled it to 1400 K in 9 ps and then to 100 K, and relaxed it. r²SCAN at 500 eV (PAW, Γ point, dipole correction) then relaxed it for up to 12 steps, towards 0.12 eV/Å. Atoms tagged 0 stayed where the potentials put them, and those tagged 2 moved as one body. The undoped stacks' and crystalline oxides' values were calculated beforehand in the DFT code, with the same PAW files. A threshold shift is the vacuum step of a blank, which is the same stack with a layer of HfO₂, less this stack's.", "check_against_measurements": "This method missed its check: for six elements, differences between mean shifts were 0.32 V off, where 0.25 was allowed and predicting no change gives 0.44. That supports a large change's direction, and not its size. The other quantities are unchecked. No measured shift was compared for Po. No measured shift was compared for Zr.", "limits": "There is no silicon channel, gate metal or fixed charge, and the layer was put at the interface by hand. The potentials have no explicit long-range electrostatics. PET-MAD's energies favour large dipoles more than r²SCAN's do, so it probably exaggerates differences between layers. The slab's free faces can set its gap. The melt's height is fixed by an assumed volume for each oxide, which the added thickness mostly repeats.", "note": "This is one small glass. Its step scatters from glass to glass by 0.6 to 1.2 V, depending on the layer, so only the mean of many is a prediction. A state's shares are as the DFT code divides it among the atoms, and another division would give other shares.", "zero_of_the_shifts": "The blank only adds HfO₂ to HfO₂, which should shift nothing, yet its vacuum step lies 0.26 ± 0.05 V from that of the stack with no layer, for an unknown cause. So the zero of these shifts is unsure by about that much, and those from the blank were mostly more negative than the measured ones.", "threshold_shift_of_all_cells_V": {"mean": -0.656, "standard_error": 0.065, "cells": 125, "mean_from_the_stack_with_no_layer": -0.385}, "r2SCAN": {"vacuum_step_hafnia_less_silica_eV": -0.768, "slab_gap_eV": 3.343, "highest_filled_state_shares": {"O": 0.94, "Si": 0.0, "Hf": 0.04, "Po": 0.0, "Zr": 0.02}, "lowest_empty_state_shares": {"O": 0.49, "Si": 0.01, "Hf": 0.05, "Po": 0.43, "Zr": 0.01}, "threshold_shift_V": -0.183, "largest_force_left_eV_per_angstrom": 0.212, "dopants": {"Po": {"effective_coordination_number": 3.96, "oxygen_bond_angstrom": 2.107, "share_of_its_oxygens_on_Si": 0.21, "share_of_its_oxygens_on_Hf": 0.64}, "Zr": {"effective_coordination_number": 5.74, "oxygen_bond_angstrom": 2.111, "share_of_its_oxygens_on_Si": 0.15, "share_of_its_oxygens_on_Hf": 0.7}}, "Si_O_Si_bridges": 45, "oxygens_on_one_Si": 6, "O_O_bonds": 0}, "structure_from_the_learned_potentials": {"cell_angstrom": [10.5, 10.5, 29.0], "elements": "O O O O Si O O Si O O O Si O O Si O O Si O O O O O O O O O O Si O Si O Si O O Si O Si O O O O Si O Si O O Si O O Si Si Si O O Si O O O O O Si Si O Si Si O Si Si Si O O O O O O O O O O Hf Hf Hf Hf Hf O Hf O O Hf Hf O O O O O O O O Hf O O O Hf Hf O Hf O O Hf Hf O Hf O O Hf O O O O O O Hf O O Hf Hf Hf O O Hf Hf Hf O Hf O O O O O O O O O O Po Zr O O Zr O O O Zr O O Zr O Po O Po O O O Po O O O", "tags": "010000101011000010001100101101100111011101101010101010001111111000110110212121212221211122121222221122121221111222212111122112112111222211111221111111111111111111111111", "positions_angstrom": [[1.927, 1.31, 7.491], [6.479, 4.888, 10.2], [3.949, 4.829, 5.72], [0.362, 1.265, 5.37], [1.901, 1.433, 5.858], [4.692, 8.739, 5.236], [1.378, 5.684, 15.279], [2.369, 4.428, 5.85], [9.516, 0.475, 11.426], [0.579, 6.617, 7.294], [0.603, 6.484, 11.612], [3.732, 4.64, 11.882], [9.398, 4.539, 7.071], [5.057, 4.369, 7.921], [8.849, 8.543, 5.916], [2.846, 0.21, 5.344], [0.908, 9.11, 11.767], [0.757, 1.27, 8.608], [10.086, 7.746, 5.195], [2.122, 8.178, 5.715], [9.015, 7.065, 14.398], [8.757, 5.25, 11.358], [7.41, 8.107, 5.283], [7.438, 3.297, 8.296], [4.593, 1.172, 11.704], [5.612, 6.641, 6.53], [4.806, 8.041, 9.573], [2.31, 7.647, 9.984], [5.364, 5.053, 6.49], [0.346, 3.846, 11.752], [4.799, 2.171, 12.978], [6.166, 9.104, 7.354], [8.04, 3.655, 6.819], [2.819, 3.504, 11.159], [0.078, 5.131, 9.41], [8.718, 8.191, 9.086], [9.86, 1.13, 7.803], [0.556, 0.096, 11.212], [3.557, 2.056, 13.973], [0.876, 2.566, 9.559], [2.357, 2.89, 5.297], [8.136, 9.582, 9.641], [7.4, 6.022, 10.888], [6.804, 4.389, 6.009], [1.388, 2.813, 11.069], [1.598, 4.3, 7.306], [7.605, 9.403, 12.28], [5.981, 8.136, 6.046], [7.065, 1.088, 10.822], [1.528, 5.65, 5.095], [5.518, 1.193, 10.376], [9.491, 1.085, 6.216], [6.092, 3.83, 9.052], [8.904, 10.156, 5.764], [3.611, 9.394, 7.542], [0.962, 7.053, 5.777], [4.972, 3.762, 12.494], [10.199, 7.995, 9.695], [7.781, 7.003, 9.643], [0.944, 0.03, 9.631], [5.282, 2.625, 9.704], [8.055, 10.348, 11.074], [3.777, 7.392, 10.686], [8.875, 8.168, 7.49], [4.966, 9.235, 8.433], [0.256, 5.11, 7.809], [4.038, 5.77, 10.775], [10.301, 5.177, 11.006], [3.306, 9.262, 5.943], [0.903, 7.838, 10.718], [5.141, 0.071, 9.304], [8.444, 2.309, 5.996], [2.576, 6.492, 23.842], [2.571, 10.438, 20.25], [2.571, 1.243, 23.845], [2.29, 5.667, 18.185], [6.073, 8.933, 23.901], [9.402, 0.287, 20.232], [4.32, 1.283, 21.891], [8.473, 7.914, 19.788], [9.574, 5.121, 22.371], [4.324, 2.536, 23.475], [0.825, 7.785, 23.473], [4.351, 9.708, 19.355], [7.822, 7.786, 23.473], [4.748, 6.403, 17.532], [8.051, 6.073, 19.43], [9.688, 5.082, 20.18], [7.823, 1.285, 21.89], [0.824, 2.535, 23.474], [0.822, 0.885, 19.591], [2.574, 8.933, 23.905], [9.151, 9.888, 17.654], [0.825, 4.007, 22.085], [0.82, 1.284, 21.889], [2.574, 3.684, 23.903], [9.572, 6.49, 23.843], [7.821, 6.535, 21.888], [7.568, 2.214, 16.216], [10.311, 10.129, 16.155], [6.072, 6.492, 23.843], [9.574, 3.681, 23.896], [6.121, 9.199, 14.972], [2.576, 10.371, 22.376], [9.203, 3.167, 17.051], [6.073, 1.243, 23.845], [6.073, 5.122, 22.372], [7.724, 3.762, 18.451], [1.354, 0.338, 17.766], [3.195, 0.754, 16.786], [3.976, 2.805, 20.068], [7.823, 9.258, 22.085], [6.074, 10.372, 22.375], [9.574, 8.93, 23.896], [6.074, 3.683, 23.9], [8.01, 2.251, 19.965], [4.321, 6.533, 21.886], [1.812, 0.372, 15.178], [6.23, 8.826, 18.028], [0.079, 4.612, 17.427], [6.118, 5.626, 20.115], [4.323, 4.006, 22.086], [4.323, 7.784, 23.473], [0.384, 8.235, 16.006], [2.788, 4.78, 20.344], [7.824, 2.536, 23.474], [7.832, 9.585, 19.09], [5.241, 8.096, 16.47], [4.324, 9.256, 22.086], [3.831, 9.402, 17.24], [0.89, 4.36, 19.25], [4.223, 6.064, 19.53], [9.575, 10.371, 22.373], [0.827, 9.258, 22.086], [2.574, 5.121, 22.373], [7.823, 4.008, 22.084], [6.071, 10.105, 20.297], [8.607, 6.488, 17.57], [1.925, 2.598, 19.584], [3.755, 7.908, 19.638], [3.682, 7.888, 12.226], [9.574, 1.239, 23.846], [0.822, 6.532, 21.888], [5.994, 2.703, 20.08], [9.97, 2.558, 19.022], [2.263, 7.089, 13.837], [9.961, 6.446, 16.11], [2.98, 5.259, 13.194], [3.639, 7.149, 15.32], [6.906, 0.661, 15.115], [4.4, 3.92, 18.415], [5.679, 4.086, 16.128], [4.176, 1.305, 18.615], [5.961, 2.59, 17.681], [2.513, 2.762, 16.365], [6.86, 6.708, 12.245], [7.475, 8.055, 13.76], [7.327, 1.147, 18.557], [6.88, 4.746, 14.671], [6.232, 1.808, 13.648], [3.313, 5.14, 16.519], [8.677, 10.149, 14.894], [1.37, 1.37, 11.865], [8.726, 4.591, 15.583], [1.519, 2.326, 14.638], [6.407, 6.678, 15.128], [10.295, 1.873, 15.923], [5.21, 1.151, 16.308]]}, "structure_after_r2SCAN": {"cell_angstrom": [10.5, 10.5, 29.0], "elements": "O O O O Si O O Si O O O Si O O Si O O Si O O O O O O O O O O Si O Si O Si O O Si O Si O O O O Si O Si O O Si O O Si Si Si O O Si O O O O O Si Si O Si Si O Si Si Si O O O O O O O O O O Hf Hf Hf Hf Hf O Hf O O Hf Hf O O O O O O O O Hf O O O Hf Hf O Hf O O Hf Hf O Hf O O Hf O O O O O O Hf O O Hf Hf Hf O O Hf Hf Hf O Hf O O O O O O O O O O Po Zr O O Zr O O O Zr O O Zr O Po O Po O O O Po O O O", "tags": "010000101011000010001100101101100111011101101010101010001111111000110110212121212221211122121222221122121221111222212111122112112111222211111221111111111111111111111111", "positions_angstrom": [[1.927, 1.31, 7.491], [6.5, 4.907, 10.164], [3.949, 4.829, 5.72], [0.362, 1.265, 5.37], [1.901, 1.433, 5.858], [4.692, 8.739, 5.236], [1.408, 5.525, 15.091], [2.369, 4.428, 5.85], [9.529, 0.482, 11.411], [0.579, 6.617, 7.294], [0.633, 6.501, 11.591], [3.757, 4.628, 11.778], [9.398, 4.539, 7.071], [5.057, 4.369, 7.921], [8.849, 8.543, 5.916], [2.846, 0.21, 5.344], [0.931, 9.122, 11.756], [0.757, 1.27, 8.608], [10.086, 7.746, 5.195], [2.122, 8.178, 5.715], [9.077, 6.893, 14.224], [8.777, 5.262, 11.324], [7.41, 8.107, 5.283], [7.438, 3.297, 8.296], [4.588, 1.158, 11.657], [5.612, 6.641, 6.53], [4.818, 8.045, 9.554], [2.308, 7.66, 9.924], [5.364, 5.053, 6.49], [0.378, 3.867, 11.752], [4.842, 2.197, 12.889], [6.166, 9.104, 7.354], [8.04, 3.655, 6.819], [2.836, 3.488, 11.058], [0.101, 5.138, 9.408], [8.728, 8.222, 9.077], [9.86, 1.13, 7.803], [0.571, 0.103, 11.202], [3.614, 2.154, 13.906], [0.831, 2.571, 9.549], [2.357, 2.89, 5.297], [8.172, 9.641, 9.576], [7.418, 6.037, 10.853], [6.804, 4.389, 6.009], [1.393, 2.827, 11.036], [1.598, 4.3, 7.306], [7.581, 9.4, 12.178], [5.981, 8.136, 6.046], [7.08, 1.122, 10.781], [1.528, 5.65, 5.095], [5.528, 1.202, 10.342], [9.491, 1.085, 6.216], [6.098, 3.837, 9.041], [8.904, 10.156, 5.764], [3.611, 9.394, 7.542], [0.962, 7.053, 5.777], [5.024, 3.768, 12.362], [10.197, 8.019, 9.703], [7.787, 7.044, 9.631], [0.968, 0.034, 9.627], [5.284, 2.636, 9.689], [8.066, 10.375, 11.02], [3.772, 7.392, 10.642], [8.875, 8.168, 7.49], [4.966, 9.235, 8.433], [0.256, 5.11, 7.809], [4.035, 5.768, 10.677], [10.325, 5.195, 11.0], [3.306, 9.262, 5.943], [0.924, 7.856, 10.694], [5.153, 0.082, 9.276], [8.444, 2.309, 5.996], [2.642, 6.283, 23.581], [2.632, 10.257, 19.987], [2.638, 1.034, 23.584], [2.371, 5.494, 17.958], [6.14, 8.723, 23.64], [9.472, 0.092, 19.969], [4.387, 1.073, 21.63], [8.54, 7.734, 19.545], [9.641, 4.912, 22.11], [4.39, 2.327, 23.214], [0.891, 7.575, 23.212], [4.43, 9.542, 19.111], [7.889, 7.576, 23.211], [4.848, 6.231, 17.337], [8.111, 5.894, 19.205], [9.745, 4.888, 19.928], [7.889, 1.076, 21.629], [0.89, 2.325, 23.212], [0.896, 0.698, 19.346], [2.641, 8.724, 23.643], [9.221, 9.668, 17.393], [0.892, 3.797, 21.824], [0.886, 1.075, 21.628], [2.64, 3.475, 23.641], [9.639, 6.28, 23.582], [7.887, 6.326, 21.627], [7.651, 2.057, 16.011], [10.394, 9.962, 15.929], [6.138, 6.282, 23.582], [9.64, 3.471, 23.635], [6.14, 9.127, 14.806], [2.642, 10.162, 22.115], [9.279, 3.004, 16.853], [6.14, 1.034, 23.584], [6.14, 4.912, 22.111], [7.798, 3.607, 18.217], [1.399, 0.17, 17.498], [3.273, 0.612, 16.552], [4.042, 2.615, 19.828], [7.89, 9.049, 21.824], [6.14, 10.162, 22.114], [9.641, 8.72, 23.635], [6.141, 3.474, 23.638], [8.09, 2.074, 19.746], [4.388, 6.324, 21.625], [1.927, 0.293, 14.913], [6.284, 8.669, 17.811], [0.167, 4.426, 17.203], [6.176, 5.448, 19.866], [4.39, 3.797, 21.824], [4.39, 7.574, 23.212], [0.533, 8.099, 15.684], [2.873, 4.573, 20.094], [7.89, 2.327, 23.212], [7.9, 9.403, 18.851], [5.289, 7.932, 16.257], [4.39, 9.047, 21.825], [3.884, 9.276, 17.014], [0.977, 4.183, 19.024], [4.279, 5.918, 19.312], [9.642, 10.162, 22.112], [0.894, 9.048, 21.825], [2.64, 4.912, 22.112], [7.89, 3.798, 21.823], [6.151, 9.941, 20.045], [8.697, 6.314, 17.349], [1.996, 2.412, 19.324], [3.795, 7.753, 19.386], [3.648, 7.867, 12.17], [9.64, 1.03, 23.584], [0.889, 6.323, 21.627], [6.06, 2.548, 19.8], [10.039, 2.377, 18.786], [2.26, 6.994, 13.791], [10.055, 6.279, 15.908], [3.011, 5.208, 13.091], [3.695, 7.017, 15.179], [6.96, 0.558, 14.901], [4.445, 3.742, 18.134], [5.799, 3.983, 15.891], [4.246, 1.126, 18.384], [6.06, 2.456, 17.463], [2.528, 2.654, 16.271], [6.871, 6.698, 12.208], [7.586, 8.047, 13.691], [7.43, 0.99, 18.318], [6.998, 4.716, 14.481], [6.284, 1.824, 13.525], [3.454, 4.924, 16.368], [8.707, 9.91, 14.676], [1.376, 1.389, 11.849], [8.817, 4.428, 15.362], [1.571, 2.275, 14.526], [6.536, 6.611, 15.032], [10.336, 1.694, 15.678], [5.274, 1.04, 16.075]]}, "run_times": ["melt and quench of 2 cells with the learned potential PET-MAD, 64 runs (168 atoms): 2,238 to 5,325 s each on 4 vCPUs (AMD EPYC, Intel Xeon).", "r²SCAN relaxation, 127 runs (168 atoms): 553 to 5,381 s each on 16 vCPUs (AMD EPYC, Intel Xeon).", "HSE06 single point, 4 runs (168 atoms): 785 to 1,457 s each on 16 vCPUs (AMD EPYC, Intel Xeon)."]}